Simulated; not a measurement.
{"formula": "C8H18N4O6", "space_group": "P2_1/c", "property": "effective masses", "method": {"name": "r²SCAN+rVV10 without spin–orbit coupling or phonons, as the bare bands' conductivity masses, averaged over each edge's carriers at 300 K", "program": "The DFT code and BoltzTraP2 26.3.1"}, "notes": ["A carrier's mass is the harmonic mean over directions.", "The distance to the next band is the least at one k-point, among the states within 0.1 eV of the edge.", "A density-of-states mass gives the effective density of states at 300 K, and can lie under the conductivity mass where a band isn't parabolic.", "Values are capped at 50 mₑ. A heavier mass is only rough, and the interpolation's noise can make it far too light.", "The remaining notes are on the crystal's structure and ground state.", "In a crystal of molecules, the gap in r²SCAN+rVV10 was typically 35 to 45% narrower than by G₀W₀ in our tests."], "structure": {"cell": {"a": 3.635, "b": 13.124, "c": 12.589, "beta": 102.65}, "sites": [["C", "4e", 0.0195, 0.2076, 0.3712], ["C", "4e", 0.0526, 0.5393, 0.4602], ["C", "4e", 0.3551, 0.736, 0.8069], ["C", "4e", 0.3473, 0.0697, 0.6669], ["H", "4e", 0.0655, 0.6334, 0.283], ["H", "4e", 0.116, 0.1037, 0.6077], ["H", "4e", 0.1872, 0.7079, 0.0777], ["H", "4e", 0.1801, 0.2216, 0.8853], ["H", "4e", 0.2136, 0.1447, 0.3971], ["H", "4e", 0.237, 0.017, 0.7187], ["H", "4e", 0.3297, 0.6292, 0.6862], ["H", "4e", 0.3596, 0.6695, 0.4527], ["H", "4e", 0.4727, 0.5278, 0.8774], ["O", "4e", 0.0871, 0.0332, 0.1375], ["O", "4e", 0.2893, 0.607, 0.5079], ["O", "4e", 0.4711, 0.7486, 0.4087], ["N", "4e", 0.152, 0.6935, 0.2429], ["N", "4e", 0.4457, 0.6484, 0.7644]], "relaxed_in": "r²SCAN+rVV10", "starting_structure": "a measured one from the Crystallography Open Database"}, "values": {"electron_mass_mₑ": 5.1, "electron_masses_by_direction_mₑ": {"along a": 1.8, "along b": "over 50", "normal to the ab plane": "over 50"}, "electron_density_of_states_mass_mₑ": 6.7, "effective_density_of_conduction_states_at_300_K_per_cm3": 4.4e+20, "conduction_bottom_at": "Γ", "distance_to_the_next_conduction_band_eV": 0.0, "hole_mass_mₑ": 18, "hole_masses_by_direction_mₑ": {"along a": 9.7, "along b": 29, "normal to the ab plane": 37}, "hole_density_of_states_mass_mₑ": 16, "effective_density_of_valence_states_at_300_K_per_cm3": 1.6e+21, "valence_top_at": "Γ", "distance_to_the_next_valence_band_eV": 0.0}, "ground_state": {"method": "r²SCAN+rVV10", "program": "dft", "energy_above_hull_meV_per_atom": 127, "magnetic_order": "none"}, "notes_on_the_results": {"notes": ["Electrons, whose edge lies at Γ: 1.77 mₑ along a, 87 along b and 100 normal to the ab plane, with a harmonic mean of 5.12. Their density-of-states mass, with all bands and valleys, is 6.73 mₑ. At the edge's own wavevector, the next band lies 0.03 eV higher. Among the states within 0.1 eV of the edge, that vertical distance falls to zero.", "The remaining notes are on the crystal's structure and ground state.", "Its volume ends 6% smaller than in the measured structure from which it began. The calculation leaves out thermal and zero-point expansion."], "on_the_method": {"known_error": "We have no test on crystals of molecules or on bands as narrow as its electrons' and holes', whose masses depend strongly on the functional, and whose real carriers often hop as small polarons."}}, "run_times": {"this_property": ["r²SCAN+rVV10 single point with band energies, 5 runs (72 atoms, 16 k-points): from 9 s (bands at 38 k-points) to 55 s (bands at 320 k-points) on 16 vCPUs, summing to 2.3 min.", "BoltzTraP2, band interpolation and Boltzmann transport (72 atoms, 8 bands, 266 irreducible k-points): 5 s on 4 vCPUs (Intel Xeon).", "Together these used 37 vCPU-minutes."]}}